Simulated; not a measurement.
{"title": "Diffusion of Cu through Ru₂Al₃, by Ru vacancies", "series": ["Cu in intermetallic compounds, on a host atom's site", "Guests in Ru₂Al₃, on the Ru site"], "method": "Plane-wave PAW DFT in our DFT code, in a neutral periodic cell of the ideal crystal, of fixed size, at 0 K, with no zero-point energy or spin–orbit coupling. The learned potential PET-MAD-S 1.6 proposed starting structures, and gives none of the values. r²SCAN relaxed them with quicker settings: a 2×2×2 k-mesh, a smearing of 0.2 eV, coarser grids, larger cores for a host's late metals, and plane waves that fade out around 390 eV. r²SCAN's energies are single points at those structures, on a 5×5×5 mesh (interpolated from a coarser one) with that cutoff at 450 eV and a search for lower electronic and magnetic states, and are extrapolated from a smearing of 0.1 eV to none. PBEsol, RPBE and optB86b-vdW gave single points on the coarse mesh, with spin only where r²SCAN has moments and with those structures stretched to each one's own lattice, and take r²SCAN's correction for the mesh.", "search": "The potential found 18 forms and tried 85 paths between them. r²SCAN then made 14 relaxations, screened the saddles that could matter by single points, and made 8 climbing-image elastic bands, from bent starts. No saddle's vibrations were calculated. The search allows one vacancy, within 5.5 Å of the guest, and at most one host atom on a wrong site, so it leaves out clusters of vacancies. This is diffusion through the perfect lattice, while in a real film grain boundaries are often much faster.", "definitions": "The migration barrier is the highest saddle of the lowest path found on which the guest can travel without end, over the defect's lowest form. The pair has to travel as a whole, so the vacancy must also get round the guest, or leave it and come back. A binding energy is positive where the two attract. The activation energies are the highest saddle over the lone guest on its site, with and without the cost of making the vacancy, and hold at low temperature while few guests are paired. But where a vacancy costs less than the binding energy, most guests on these sites are paired in equilibrium, so the one with equilibrium vacancies counts from the pair, and equals the migration barrier. Clusters aren't allowed for. A guest that prefers another sort of site has to pay that difference too. A removed host atom goes to a reservoir at either of two limits. Each is where the host meets that pure element (hexagonal close-packed Ru; face-centred cubic Al) or, if that comes first, where the other element's vacancies cost nothing. Each method has its own limits, which are named as in r²SCAN. These are outer bounds, which ignore antisites, the host's other compounds and any that the guest would form. A relaxation volume is by how much the defect would swell the crystal at a fixed shape (which the bulk modulus also assumes), and directions are on the conventional cell's three axes.", "known_errors": "Against measurements, the main method's activation energies with equilibrium vacancies, taken at a pure element's chemical potential or midway between the two and not at these records' narrower limits, were 51% off on average (2.25 eV, and at worst 101% too high, for Mo in MoSi₂) for 10 cases in TiC, ZrC, NbC, NiAl, MoSi₂, TiSi₂, CoSi₂ and TiN, and 9 were too high. That misses our mark for the values. The other functionals erred alike. The cell's size and the search's limits explain a part. The rest, which wasn't tested, is probably that real samples are off stoichiometry, and diffuse by clusters of defects or along boundaries. So diffusion in a real film may be many decades faster. The barrier wasn't checked apart from the other terms. In tests, a final mesh 1.6 times as dense moved 9 barriers by 0.01 eV on average (0.4% of their size, and 0.03 eV at most), and 21 vacancies' formation energies by 0.03 eV on average (1.4% of their size, and 0.13 eV at most). Cells of twice the size moved 14 barriers by 0.09 eV on average (3.0% of their size, and 0.39 eV at most), and 12 vacancies' formation energies by 0.07 eV on average (2.3% of their size, and 0.29 eV at most). VASP in our DFT code's place moved 7 barriers by 0.01 eV on average (0.3% of their size, and 0.02 eV at most), and 4 vacancies' formation energies by 0.01 eV on average (0.3% of their size, and 0.02 eV at most). The search can miss a lower path or form. Of 53 routes that a test searched again, twice as hard and with other potentials, 4 ended with a saddle or a resting form over 0.1 eV lower, and 2 with one that much higher, by up to 23% of the barrier. Binding energies are less sure in proportion. The denser mesh moved 7 of them by 0.03 eV on average (9% of their size, and 0.06 eV at most), and the larger cells moved 10 by 0.04 eV (10%, and 0.14 eV at most).", "doubts": ["Some of these results are doubtful; see the notes after them."], "host": {"name": "Ru₂Al₃", "structure": "Os₂Al₃ type", "space_group": "I4/mmm (139)", "r²SCAN lattice constants, Å": [3.077, 3.077, 14.287], "r²SCAN bulk modulus, GPa": 194, "supercell": "125 sites, at least 13.01 Å from their images", "formation energy, eV per atom": {"r²SCAN": -0.77, "PBEsol": -0.67, "RPBE": -0.67, "optB86b-vdW": -0.67}, "r²SCAN mean Bader charges, e": {"Ru": -2.96, "Al": 1.98}, "r²SCAN chemical potentials, in eV from the pure elements'": {"Ru-rich": {"Ru": 0.0, "Al": -1.28}, "Al-rich": {"Ru": -1.91, "Al": 0.0}}}, "values": {"migration barrier, eV": {"r²SCAN": 3.36, "PBEsol": 3.3, "RPBE": 3.06, "optB86b-vdW": 3.18}, "vacancy's formation energy, eV": {"against pure Ru": {"r²SCAN": 2.63, "PBEsol": 2.42, "RPBE": 2.33, "optB86b-vdW": 2.38}, "Ru-rich": {"r²SCAN": 2.63, "PBEsol": 2.42, "RPBE": 2.33, "optB86b-vdW": 2.38}, "Al-rich": {"r²SCAN": 0.71, "PBEsol": 0.74, "RPBE": 0.64, "optB86b-vdW": 0.71}}, "activation energy with equilibrium vacancies, eV": {"Ru-rich": {"r²SCAN": 5.65, "PBEsol": 5.39, "RPBE": 5.08, "optB86b-vdW": 5.22}, "Al-rich": {"r²SCAN": 3.73, "PBEsol": 3.72, "RPBE": 3.39, "optB86b-vdW": 3.55}}, "binding energy of the lowest pair, eV": {"r²SCAN": 0.34, "PBEsol": 0.33, "RPBE": 0.31, "optB86b-vdW": 0.33}, "activation energy at a fixed concentration of vacancies, eV": {"r²SCAN": 3.02, "PBEsol": 2.98, "RPBE": 2.75, "optB86b-vdW": 2.85}, "r²SCAN binding energy of a pair 5.3 Å apart, partly with the quicker settings, eV": -0.02, "the path's highest hop that moves the guest": {"in which": "the guest moves 3.24 Å", "its top over the lowest pair, eV": {"r²SCAN": 2.3, "PBEsol": 2.27, "RPBE": 2.05, "optB86b-vdW": 2.13}}, "directions": "That barrier is for travel within the (0 0 1) plane or any equivalent. A vacancy that goes further than 5.5 Å from the guest wasn't tried, and might open more directions at that barrier.", "migration barrier in all three dimensions (an upper bound), eV": {"r²SCAN": 6.43, "PBEsol": 6.26, "RPBE": 5.87, "optB86b-vdW": 6.01}, "agreement": "r²SCAN, PBEsol, RPBE and optB86b-vdW put the migration barrier from 3.06 to 3.36 eV, a spread of 9% of r²SCAN's value."}, "rates": {"about": "Each is log₁₀ of a rate in s⁻¹, as ν exp(−E/kT) with that functional's energy. ν is 4.1 THz, the frequency in a sine-shaped well of the limiting hop's r²SCAN height, length and mass. That leaves out the entropy and the number of equivalent hops, which can add two or more decades, and an error of 0.1 eV is 0.75 decades at 400 °C.", "one pair's passages over the highest saddle": {"100 °C": {"r²SCAN": -32.7, "PBEsol": -32.0, "RPBE": -28.7, "optB86b-vdW": -30.3}, "400 °C": {"r²SCAN": -12.5, "PBEsol": -12.1, "RPBE": -10.3, "optB86b-vdW": -11.2}, "800 °C": {"r²SCAN": -3.2, "PBEsol": -2.9, "RPBE": -1.7, "optB86b-vdW": -2.3}}}, "the lowest form, in r²SCAN": {"form": "The guest is on a site of Ru, 0.12 Å from its centre. Empty site: Ru (3.2 Å from the guest).", "guest's nearest atoms' distances, Å": {"Al": [2.54, 2.54, 2.57, 2.57, 2.65, 2.65, 2.74, 2.74, 3.06], "Ru": [2.85, 2.96, 2.98, 2.98]}, "guest's Bader charge, e": -1.14, "guest's Bader volume, Å³": 17.6, "guest's moment, μB": 0.0, "relaxation volume, Å³": -1.6, "atoms around the guest (x y z from it, Å)": "Al -1.48 1.54 1.37; Al -1.48 -1.54 1.37; Al 1.70 1.44 1.29; Al 1.70 -1.44 1.29; Al -1.52 1.59 -1.47; Al -1.52 -1.59 -1.47; Al 1.63 1.61 -1.50; Al 1.63 -1.61 -1.50; Ru 0.08 0.00 -2.85; Ru -2.95 0.00 0.08; Ru 0.10 2.98 0.09; Ru 0.10 -2.98 0.09; Al 0.14 0.00 3.05"}, "the highest saddle, in r²SCAN": {"on a hop in which": "an atom of Ru moves 3.03 Å", "that atom's nearest atoms' distances, Å": {"Al": [2.31, 2.33, 2.43, 2.44]}, "guest's nearest atoms' distances, Å": {"Al": [2.54, 2.54, 2.55, 2.56, 2.64, 2.65, 2.67, 2.72, 3.11], "Ru": [2.89, 2.94, 2.95, 3.0]}, "guest's Bader charge, e": -1.08, "guest's Bader volume, Å³": 16.9, "guest's moment, μB": 0.0, "relaxation volume, Å³": 3.4, "atoms around the guest (x y z from it, Å)": "Al -1.48 -1.53 1.39; Al 1.36 1.48 1.56; Al -1.47 1.55 1.39; Al 1.73 -1.37 1.29; Al -1.52 -1.58 -1.47; Al -1.51 1.60 -1.48; Al 1.50 1.56 -1.56; Al 1.68 -1.55 -1.47; Ru 0.07 -0.01 -2.89; Ru 0.13 -2.94 0.10; Ru -2.95 0.02 0.08; Ru 0.13 3.00 0.08; Al 0.07 -0.04 3.11"}, "path": {"about": "Energies here are r²SCAN's with the quicker settings, over form A, which is the lowest with the final ones. These hops can be repeated without end, and each round advances the guest by 2.18 Å along [1 1 0] on average.", "forms": {"A": {"energy, eV": 0.0, "form": "The guest is on a site of Ru, 0.12 Å from its centre. Empty site: Ru (3.2 Å from the guest)."}, "B": {"energy, eV": 0.37, "form": "The guest is on a site of Ru, 0.07 Å from its centre. Empty site: Ru (4.3 Å from the guest)."}}, "hops": [{"from": "A", "to": "B", "in which": "an atom of Ru moves 3.03 Å", "top, eV": 3.24}, {"from": "B", "to": "A", "in which": "an atom of Ru moves 3.03 Å", "top, eV": 3.24}, {"from": "A", "to": "A", "in which": "the guest moves 3.24 Å", "top, eV": 2.27}]}, "notes_on_the_results": {"doubts": ["A host atom's hop limits the path, and atoms can take wrong sites well under its top. Cycles with two host atoms on wrong sites weren't tried, so the barrier is an upper bound."]}, "run_times": ["r²SCAN relaxation of the perfect supercell, in our DFT code (125 atoms): 48 s on 16 vCPUs (AMD EPYC).", "r²SCAN single points at the full cutoff, on the fine mesh with a search for lower electronic states, and on the coarse mesh, in our DFT code, 7 runs (124 to 125 atoms): 29 to 37 s each on one H100.", "single points in PBEsol, RPBE, optB86b-vdW, in our DFT code, 4 runs (124 to 125 atoms): 10 to 25 s each on one H100.", "relaxations of a reference crystal or molecule in each functional, in our DFT code, 8 runs (1 to 5 atoms): 5 to 53 s each on 8 vCPUs (AMD EPYC).", "a search for forms and paths with the learned potential PET-MAD-S 1.6, which only proposes structures (124 atoms): 2,046 s on 8 vCPUs (AMD EPYC).", "a stretch of the search for the lowest path, which is many r²SCAN relaxations and elastic bands, in our DFT code (124 atoms): 139 s on one H100.", "a search for single sites' forms with the learned potential PET-MAD-S 1.6, which only proposes structures, 2 runs (124 to 125 atoms): 148 to 248 s each on 4 vCPUs (AMD EPYC, Intel Xeon).", "r²SCAN relaxations of one site, in our DFT code, 2 runs (124 to 125 atoms): 59 to 99 s each on 8 vCPUs (AMD EPYC, AMD EPYC 9755)."]}